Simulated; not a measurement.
{"formula": "Bi3SbSe3", "space_group": "P2_1/m", "property": "effective masses", "method": {"name": "r²SCAN+rVV10 without spin–orbit coupling or phonons, as the bare bands' conductivity masses, averaged over each edge's carriers at 300 K", "program": "The DFT code and BoltzTraP2 26.3.1", "known_error": "In our tests on two lead chalcogenides, of whose gaps spin–orbit coupling takes much, masses without it were about four times the measured ones or more."}, "notes": ["A carrier's mass is the harmonic mean over directions.", "The distance to the next band is the least at one k-point, among the states within 0.1 eV of the edge.", "Coordinates of k are in the reciprocal axes of the conventional cell.", "The remaining notes are on the crystal's structure and ground state.", "Without spin–orbit coupling, the gap in r²SCAN+rVV10 of a compound of Pb, Bi or Po can be far wider than the real one, as it is in PbTe and Bi₂Te₃.", "With spin–orbit coupling a gap in r²SCAN+rVV10 is usually too narrow, so it needn't be nearer the real one than the gap without."], "caution": "Some of these results are doubtful; see the notes after them.", "structure": {"cell": {"a": 8.706, "b": 4.248, "c": 12.115, "beta": 91.63}, "sites": [["Bi", "2e", 0.0985, 0.25, 0.1468], ["Bi", "2e", 0.617, 0.25, 0.1476], ["Bi", "2e", 0.641, 0.25, 0.6222], ["Sb", "2e", 0.6247, 0.25, 0.881], ["Se", "2e", 0.1191, 0.25, 0.876], ["Se", "2e", 0.1266, 0.25, 0.3716], ["Se", "2e", 0.6016, 0.25, 0.3794]], "relaxed_in": "r²SCAN+rVV10", "starting_structure": "a calculated one from the Alexandria database"}, "values": {"electron_mass_mₑ": 0.22, "electron_masses_by_direction_mₑ": {"at 13° from [101]": 0.23, "across that direction": 0.21}, "electron_density_of_states_mass_mₑ": 1.2, "effective_density_of_conduction_states_at_300_K_per_cm3": 3.3e+19, "conduction_bottom_at": "near k = (0.01, 0.47, 0.03)", "distance_to_the_next_conduction_band_eV": 0.0, "hole_mass_mₑ": 0.21, "hole_masses_by_direction_mₑ": {"along b": 0.14, "along c": 0.24, "normal to the bc plane": 0.31}, "hole_density_of_states_mass_mₑ": 0.3, "effective_density_of_valence_states_at_300_K_per_cm3": 4e+18, "valence_top_at": "near k = (0.07, 0, 0.17)", "distance_to_the_next_valence_band_eV": 0.08}, "ground_state": {"method": "r²SCAN+rVV10", "program": "dft", "energy_above_hull_meV_per_atom": 80, "magnetic_order": "none"}, "notes_on_the_results": {"notes": ["Spin–orbit coupling, which is left out, takes much of HSE06's gap, so the real masses may be far from these, and even several times lighter.", "With spin–orbit coupling HSE06 leaves little or no gap, so the real crystal may be a semimetal without these band edges.", "The interpolation failed our checks on a uniform k-mesh of 120 points, so these masses are from one of 336, with any finer points near the band edges.", "A check of the slopes at some points suggests that the interpolation makes the holes about 10% too heavy."]}, "run_times": {"this_property": ["r²SCAN+rVV10 single point with band energies, 12 runs (14 atoms, 48 k-points): from 17 s (bands at 39 k-points) to 73 s (bands at 768 k-points) on 16 vCPUs (AMD EPYC), summing to 8.1 min.", "r²SCAN+rVV10 single point with band energies, 2 runs (14 atoms, 48 k-points, bands at 1 k-point): 21 to 22 s each on 4 vCPUs (AMD EPYC).", "BoltzTraP2, band interpolation and Boltzmann transport (14 atoms, 8 bands, 785 irreducible k-points): 21 s on 4 vCPUs (Intel Xeon).", "BoltzTraP2, band interpolation and Boltzmann transport (14 atoms, 8 bands, 2,224 irreducible k-points): 1.7 min on 32 vCPUs (Intel Xeon).", "Together these used 3.2 vCPU-hours."]}}